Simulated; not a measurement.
{"formula": "LaAuSb2", "space_group": "P4/nmm", "property": "sound speeds, the Debye temperature, and rough estimates of the thermal conductivity", "method": {"name": "Christoffel's equation for sound, starting from the crystal as relaxed in optB88-vdW", "program": "VASP 6.6.1", "in_general": "The elastic constants, from strained cells in the ground state's own method, give the speeds and the Debye temperature. Cahill's model gives the conductivity of a glass, and Slack's formula a rough one for the crystal, with no scattering calculated and the anharmonicity guessed from Poisson's ratio. In our test on 51 measured crystals, with r²SCAN's elastic constants, Slack's was typically off by a factor of 2.6, either way. The ground state's own program gives the stresses. Our own scripts fit the elastic constants to them, and apply the published formulas."}, "values": {"longitudinal_sound_speed_of_a_polycrystal_in_km/s": null, "shear_sound_speed_of_a_polycrystal_in_km/s": null, "Debye_mean_of_the_sound_speeds_in_km/s": null, "highest_sound_speed_in_any_direction_in_km/s": null, "lowest_sound_speed_in_any_direction_in_km/s": null, "acoustic_impedance_of_a_polycrystal_in_MRayl": null, "Debye_temperature_from_the_elastic_constants_in_K": null, "least_lattice_thermal_conductivity_at_300_K_by_Cahill's_model_in_W/(m_K)": null, "lattice_thermal_conductivity_at_300_K_by_Slack's_formula_in_W/(m_K)": null}, "structure": {"origin_choice": 2, "cell": {"a": 4.497, "c": 10.52}, "sites": [["La", "2c", 0.25, 0.25, 0.2511], ["Au", "2a", 0.75, 0.25, 0], ["Sb", "2b", 0.75, 0.25, 0.5], ["Sb", "2c", 0.25, 0.25, 0.8254]], "relaxed_in": "optB88-vdW", "starting_structure": "a measured one from the Crystallography Open Database"}, "notes_on_the_results": {"notes": ["Sound, from the elastic constants by VASP's optB88-vdW: not settled, since a strained cell's calculation failed."]}, "run_times": {"this_calculation": ["The learned potential PET-OMat, finite-difference Hessian to precondition DFT's relaxation (8 atoms): 16 s on 4 vCPUs (Intel Xeon).", "VASP, optB88-vdW relaxation in a fixed cell for the elastic constants, unfinished (8 atoms, 1,575 k-points): 6.0 h on 16 vCPUs (Intel Xeon).", "Together these used 96 vCPU-hours."]}}